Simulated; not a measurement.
{"formula": "Bi2ZnZrO6", "space_group": "R3", "property": "point defect", "of": {"defect": "Li on Zn's site"}, "method": {"name": "HSE06 supercell at one k-point, with the atoms held where r²SCAN left them after a search in PBEsol, and corrected for its size", "program": "VASP 6.6.1, with our DFT code for the band gap and the permittivities, and pydefect 0.10.1 for the correction"}, "notes": ["Charges from +1 to −1 were calculated, in a supercell of 60 atoms whose images lie 10.0 Å apart. There, at one mean-value k-point, away from Γ, VASP relaxed nine defect structures with PBEsol, and then, with r²SCAN, the best at each charge that the defect held. A relaxation stops, often at its first step in the second functional, once it is predicted to gain under 4 meV more in the first or 8 meV in the second, and that gain is counted. One that runs out of steps may have up to 50 meV left. The size correction (after Kumagai and Oba) uses a static permittivity of 26 to 39 by axis.", "This Li has no valence electron left to give once the defect's charge is −1, so at +1 the further holes are on the host's atoms. Only the nearest neighbours are listed, so longer bonds may be left out.", "In such a compound of Bi, HSE06's gap may be too wide as well as too narrow, and the levels' depths err with it.", "The remaining notes are on the crystal's structure and ground state.", "With spin–orbit coupling a gap in r²SCAN is usually too narrow, so it needn't be nearer the real one than the gap without."], "caution": "Some of these results are doubtful; see the notes after them.", "structure": {"cell": {"a": 5.761, "c": 14.417}, "sites": [["Bi", "3a", 0, 0, 0], ["Bi", "3a", 0, 0, 0.4999], ["Zn", "3a", 0, 0, 0.2215], ["Zr", "3a", 0, 0, 0.7154], ["O", "9b", 0.0991, 0.3549, 0.7763], ["O", "9b", 0.0974, 0.7345, 0.2766]], "relaxed_in": "r²SCAN", "starting_structure": "a calculated one from the Alexandria database"}, "values": {"host_band_gap_eV": 4.26, "stable_charges": null, "transition_levels": [{"charges": "+1/-1", "above_valence_band_eV": null, "below_conduction_band_eV": null}]}, "ground_state": {"method": "r²SCAN", "program": "our DFT code", "energy_above_hull_meV_per_atom": 74, "magnetic_order": "none"}, "notes_on_the_results": {"notes": ["VASP then ran HSE06 on two of the defect's structures and on the perfect cell, with the atoms held. Those are the states that were stable in r²SCAN or might become so, and the hybrid hasn't tested any other charge. The valence-band top is the perfect cell's highest level, moved by r²SCAN's step from its k-point to the true top, and the gap of 4.3 eV is HSE06's by our DFT code. These values leave out spin–orbit coupling, which narrows the ground state's gap by 0.44 eV.", "The study in r²SCAN has these doubts. At a charge of +1, but for the move of the valence-band top to HSE06's, holes are bound hardly more deeply than in the perfect crystal, if at all, and may lie on the host. So that charge isn't counted. Whether a charge more positive than 0 is stable isn't known, since that turns on an energy that this method can't give. The hybrid ran only on its structures, so a level beside a charge of +1 isn't settled here either.", "As the Fermi level rises through the gap, the defect's charge seems to go from +1 to −1. (+1/−1) isn't settled: at a charge of 0, the search for a trapped hole found only one that has at most a quarter of its orbital on any one atom, and whose depth this method can't give. Such a carrier can still be a small polaron that one atom shares with its neighbours. By r²SCAN or r²SCAN+rVV10, with the self-interaction taken out, most that we examined had over two thirds of their orbital on seven atoms. Whatever that state's energy, the charges +1 and −1 cross 0.96 eV above the valence-band top and 3.30 eV below the conduction-band bottom, so the acceptor level is at least that deep. The charge of +1 may not be stable at all, since the state at a charge of 0 may lie lower.", "Counting from the valence-band top, the study from r²SCAN's energies, in the same gap, has (+1/−1) unsettled at 1.05 eV. Not all of that study's levels are settled.", "At a charge of −1, it has 6 O at 2.08 to 2.37 Å, where Zn had 6 O at 2.04 to 2.29 Å. At a charge of +1, it has 6 O at 2.08 to 2.37 Å, where Zn had 6 O at 2.04 to 2.29 Å.", "The remaining notes are on the crystal's structure and ground state.", "Without spin–orbit coupling, a wide gap in r²SCAN of an oxide of Bi is typically within about 10% of the measured edge of absorption."], "on_the_method": {"known_error": "Only two deep acceptors' levels were checked, which were 0.06 and 0.13 eV deeper than measured."}}, "run_times": {"this_property": ["Our DFT code, r²SCAN single point (10 atoms, 4×4×4 k-mesh): 6 s on 4 vCPUs (AMD EPYC).", "Our DFT code, HSE06 single point with band energies (10 atoms, 50 k-points, bands at 2 k-points): 28 s on 16 vCPUs (Intel Xeon).", "Our DFT code, r²SCAN single point with band energies (10 atoms, 5×5×5 k-mesh, bands at 4 k-points): 9 s on 4 vCPUs (AMD EPYC).", "Our DFT code, r²SCAN DFPT Γ-point phonons, permittivity and Born charges with their ground state (10 atoms, 4×4×4 k-mesh, further k-points of its own for the field's response): 21 s on 16 vCPUs (AMD EPYC).", "pydefect, finite-size charge corrections, 17 runs: 2 to 3 s each on 4 vCPUs (AMD EPYC), summing to 41 s.", "Its runs, timed or not, include those on the perfect crystal, and the semilocal search for the defect's structures."]}}